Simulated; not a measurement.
{"formula": "Sr3SmRhO6", "space_group": "R-3c", "property": "orbital make-up of the electronic states", "method": {"name": "r²SCAN, with Löwdin's projections of the states", "program": "our DFT code", "known_error": "In our tests on 61 crystals, our DFT code and VASP agreed within 0.05 eV on a centre and 1 point on a share nine times in ten, but another choice of orbitals often changes a share by 10 to 60% of itself, and typically moves a centre by 0.1 eV, or by 0.3 for an early metal's d and 0.7 for a metal's p."}, "notes": ["Our DFT code projects the states on free atoms' orbitals, made orthogonal by Löwdin's method, and our own script averages over energy, so counts and shares are approximate.", "A shell's centre is the mean energy of the middle 80% of its filled states, over all its element's atoms, and its marks are the means around their 10% and 90% points. Its count includes its share of the bonds, so a formally empty shell has one too.", "What a shell has below the lowest energy that is counted, as in the 2s bands of N, O and F, is left out, so its count can be short.", "Energies are from the valence-band top, and states are counted down to −12 eV. A shell may have gaps between its marks, so its centre is a mean and needn't be a level. Weight in a distant band can pull a mark far out, and the centre too.", "The shares of the highest filled and the lowest empty state are means over any states that are degenerate with them. Those within 0.3 eV can differ, since a flatter band nearby can outweigh that state.", "The rest of the states lies in shells that aren't named, such as most elements' outer s, or in no orbital, as between the atoms. Most metals' empty p shells aren't projected on, so their neighbours' counts and shares take in part of that weight.", "The empty d shell of Sr is projected on for the shares, and not for the counts.", "The d shells of Sr and Sm are wide enough to take in part of the neighbours' states, so their weight in the filled states can be too high.", "The remaining notes are on the crystal's structure and ground state.", "Sm is calculated as trivalent, with its 4f electrons held in the core, so their moment and levels are left out. Its PAW file is pslibrary's, regenerated with an added f projector that was set by agreement with VASP.", "Sm's empty 4f level may really lie below the conduction band, and narrow the gap.", "The gap in r²SCAN is usually too narrow, unless a real 4f level lies inside it."], "values": {"filled_shells": {"Sm 5d": {"electrons_per_atom": 1.4, "centre_eV": -3.39, "lower_mark_eV": -4.8, "upper_mark_eV": -1.6}, "Rh 4d": {"electrons_per_atom": 7.3, "centre_eV": -2.42, "lower_mark_eV": -4.8, "upper_mark_eV": -0.2}, "O 2p": {"electrons_per_atom": 5.1, "centre_eV": -2.91, "lower_mark_eV": -4.6, "upper_mark_eV": -1.3}}, "shares_within_0.3_eV_of_the_valence_band_top_percent": {"Rh 4d": 58, "O 2p": 37, "Sr 4d": 2, "Sm 5d": 1, "the rest": 2}, "shares_within_0.3_eV_of_the_conduction_band_bottom_percent": {"Rh 4d": 52, "O 2p": 31, "Sr 4d": 7, "Sm 5d": 2, "the rest": 8}, "shares_of_the_highest_filled_state_percent": {"Rh 4d": 56, "O 2p": 40, "Sr 4d": 1, "the rest": 3}, "shares_of_the_lowest_empty_state_percent": {"Rh 4d": 50, "O 2p": 26, "Sr 4d": 11, "Sm 5d": 5, "the rest": 8}}, "structure": {"cell": {"a": 9.808, "c": 11.466}, "sites": [["Sr", "18e", 0.3698, 0, 0.25], ["Sm", "6a", 0, 0, 0.25], ["Rh", "6b", 0, 0, 0], ["O", "36f", 0.0235, 0.1816, 0.3908]], "relaxed_in": "r²SCAN", "starting_structure": "a calculated one from the Materials Project"}, "ground_state": {"method": "r²SCAN", "program": "our DFT code", "energy_above_hull_meV_per_atom": 0, "magnetic_order_without_4f_moments": "none"}, "run_times": {"this_property": ["Our DFT code, r²SCAN single point with density of states, 2 runs (22 atoms, 4×4×4 k-mesh, 8×8×8 k-mesh for the density of states): 26 to 30 s each on 16 vCPUs (AMD EPYC).", "Of these, the runs added for the analysis of the shells (methods run: r²SCAN) used 8.0 vCPU-minutes.", "Of these, the runs added for the analysis of the band edges (methods run: r²SCAN) used 6.9 vCPU-minutes.", "A calculation may also rest on runs that weren't added for it."]}}